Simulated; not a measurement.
{"material": "amorphous Fe₆₇Zr₂₀B₁₃", "nominal_atomic_percent": {"B": 13.0, "Fe": 67.0, "Zr": 20.0}, "how_its_cells_were_made": "The learned potential PET-OMat-S 1.0 cooled 4 melts of about 100 atoms (starting temperature 2900 to 3500 K) at 80 to 97 K/ps, with its pressure corrected to DFT's, to 45% of their starting temperature, and then to 300 K in a few ps. VASP, in r²SCAN at one k-point, with collinear spin from a ferromagnetic start, then relaxed each glass's atoms and volume at 0 K. So fast a quench leaves more disorder than a real glass has, and the composition may really crystallise or unmix.", "cell": "Number 1 of 4. One cell's values scatter about the glass's.", "atoms_in_the_cell": {"B": 12, "Fe": 66, "Zr": 20}, "structure": {"method": "A learned potential's quench, relaxed in r²SCAN by VASP.", "cubic_cell_side_angstrom": 10.932, "positions_angstrom": {"B": [[1.49, 4.74, 9.18], [4.61, 5.64, 1.85], [5.83, 7.78, 5.32], [8.76, 3.26, 4.5], [4.15, 2.55, 0.62], [7.66, 3.99, 5.65], [0.14, 5.1, 8.2], [8.57, 7.31, 2.06], [1.28, 3.2, 2.39], [8.72, 4.02, 9.46], [7.14, 6.54, 8.7], [2.5, 2.4, 3.36]], "Fe": [[5.58, 8.89, 3.35], [0.01, 7.24, 7.53], [9.07, 10.56, 6.28], [9.22, 5.9, 8.81], [2.26, 10.29, 5.99], [2.05, 5.83, 7.45], [1.47, 4.06, 4.29], [5.63, 7.81, 7.48], [6.99, 4.86, 10.09], [4.16, 7.63, 1.96], [0.91, 5.02, 1.5], [10.75, 2.71, 1.05], [2.79, 5.9, 3.23], [0.45, 9.69, 7.62], [1.95, 1.69, 5.27], [5.99, 2.85, 6.63], [0.19, 10.76, 4.92], [2.94, 5.99, 0.73], [5.48, 9.29, 0.73], [8.93, 0.76, 8.61], [4.13, 1.17, 6.43], [4.8, 4.4, 0.13], [0.91, 9.81, 2.72], [8.02, 5.1, 3.68], [2.38, 0.58, 7.92], [8.71, 1.07, 4.21], [7.15, 2.56, 8.83], [6.38, 2.48, 0.34], [8.19, 7.13, 10.65], [4.06, 6.57, 5.95], [0.93, 9.6, 0.16], [5.02, 2.28, 2.49], [6.16, 0.91, 5.0], [3.15, 9.7, 1.65], [3.03, 8.25, 10.7], [6.48, 5.66, 5.7], [10.76, 4.03, 10.02], [8.3, 2.66, 2.29], [0.21, 8.41, 5.56], [10.29, 3.83, 3.22], [0.44, 1.49, 3.25], [7.67, 4.6, 7.6], [5.22, 6.34, 3.78], [4.69, 9.57, 5.99], [2.84, 10.46, 10.01], [10.57, 2.46, 5.31], [8.79, 2.32, 10.58], [7.81, 9.03, 1.04], [7.01, 9.6, 5.14], [4.7, 0.5, 0.62], [0.04, 1.03, 7.06], [7.46, 7.36, 3.95], [6.21, 4.37, 2.14], [4.89, 9.75, 9.27], [3.27, 3.88, 2.07], [8.35, 2.15, 6.4], [10.15, 8.26, 1.17], [1.57, 7.69, 1.74], [7.05, 8.8, 9.26], [7.03, 0.17, 10.37], [1.53, 6.29, 5.33], [2.31, 3.65, 10.68], [3.13, 5.79, 9.47], [6.58, 6.78, 1.76], [6.71, 2.96, 4.15], [9.82, 3.11, 8.02]], "Zr": [[1.76, 3.27, 7.31], [9.18, 9.32, 3.64], [0.46, 1.28, 9.63], [8.28, 7.75, 6.7], [10.66, 6.61, 3.38], [4.13, 3.73, 4.82], [2.18, 1.19, 1.21], [4.37, 1.87, 9.25], [9.58, 9.24, 9.51], [6.59, 0.01, 7.53], [0.58, 6.8, 10.17], [9.76, 0.25, 1.2], [2.79, 8.34, 4.27], [9.96, 5.02, 5.97], [5.33, 7.02, 10.33], [8.96, 4.98, 0.97], [5.08, 4.95, 8.03], [3.75, 0.29, 3.78], [6.78, 0.29, 2.36], [2.82, 8.29, 7.88]]}}, "density": {"method": "The volume that VASP's r²SCAN gave after the learned potential's quench.", "known_error": "Against 31 measured amorphous metals it was 3% high on average, and its root-mean-square error in a change was 9%.", "g_per_cm3": 7.17}}